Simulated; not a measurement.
{"formula": "Sr2ZnMoO6", "space_group": "C2/m", "property": "Bader charges", "method": {"name": "r²SCAN, with Bader's analysis of the density", "program": "our DFT code", "known_error": "In our tests on over 100 crystals, our DFT code's and VASP's mean charges of an element differed by 0.01 e in the median, and by about 0.3 e at most, in perchlorates, where our DFT code's match a calculation with all the electrons."}, "notes": ["A Bader charge is not an oxidation state: in a salt it's usually smaller, and in an alloy it also counts how the atoms share the space.", "Our own script averages the atoms' charges, and gives any maximum of the density on a bond between two like atoms of a non-metal or metalloid to those atoms.", "The remaining notes are on the crystal's structure and ground state.", "The gap in r²SCAN is typically 20 to 30% too narrow, by our tests."], "structure": {"cell": {"a": 9.682, "b": 5.588, "c": 5.64, "beta": 125.5}, "sites": [["Sr", "4i", 0.2504, 0, 0.747], ["Zn", "2a", 0, 0, 0], ["Mo", "2d", 0, 0.5, 0.5], ["O", "4i", 0.2608, 0, 0.204], ["O", "8j", 0.0299, 0.2591, 0.2917]], "relaxed_in": "r²SCAN", "starting_structure": "a calculated one from the Alexandria database"}, "values": {"mean_charges_e": {"Sr": 1.64, "Zn": 1.4, "Mo": 2.85, "O": -1.26}, "mean_basin_volumes_Å3": {"Sr": 15.8, "Zn": 8.3, "Mo": 8.2, "O": 12.7}}, "ground_state": {"method": "r²SCAN", "program": "our DFT code", "energy_above_hull_meV_per_atom": 3, "magnetic_order": "none"}, "run_times": {"this_property": ["Our DFT code, r²SCAN single point with Bader charges (10 atoms, 300 k-points): 40 s on 4 vCPUs (Intel Xeon)."]}}